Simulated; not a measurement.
{"series": "Capture at the (+2/+1) level of Fe on a cation's site, in several hosts", "what_changes": "the host", "about": "These values are gathered from the members' own records, and the series may have further members that aren't given here. A pair of members is compared in the methods that have both. The methods disagree on it if two put it in opposite orders, each by more than any stated margin, and it's otherwise too close to tell if one is within that margin. Signs are counted likewise. A percentage is null where the mean size is within the margin. Agreement between methods doesn't show that they're right.", "quantities": [{"quantity": "the level above the valence band, in eV", "methods_and_checks": ["DFT, in supercells of 120 to 224 sites, with the screened hybrid HSE06, r²SCAN with 1/ε∞ of exact exchange (DD-r²SCAN), the middle-range hybrid HISS and plain r²SCAN. Each has its own band edges and its own curves, along the line between the two charges' minima. A small v is a vacancy. HSE06's levels passed their lab check, missing 55 measured ones, mostly in Si, Ge and GaN, by 0.13 eV on average (10% of the gap), while HISS's and r²SCAN's failed it. HSE06's differences within a host missed by 0.14 eV, nearly their own mean size, its only three in oxides were about 0.4 eV too shallow, and no gate oxide or silicon nitride was checked."], "members": [{"member": "Fe_In in bixbyite In₂O₃", "note": "It lies on site 1 of In's 2 kinds (6 O at a mean 2.18 Å in the crystal). Its own record has further notes.", "HSE06": 0.4, "DD-r²SCAN": 0.64, "HISS": 0.48, "r²SCAN": 0.38}, {"member": "Fe_Ti in rutile TiO₂", "note": "+1 is never the stable charge. Its own record has further notes.", "HSE06": 0.39, "DD-r²SCAN": 0.46, "HISS": 0.86}, {"member": "Fe_Ti in anatase TiO₂", "note": "Its own record has further notes. The search for starts, in HSE06 or r²SCAN, met a state well under its own lowest Fe_Ti(+2), at this charge or another, in which the host had rearranged further or another defect had formed. That state wasn't taken as a start. The search for starts, in HSE06 or r²SCAN, met a state well under its own lowest Fe_Ti(+1), at this charge or another, in which the host had rearranged further or another defect had formed. That state wasn't taken as a start.", "HSE06": 0.74, "DD-r²SCAN": 0.93, "HISS": 1.26, "r²SCAN": 0.1}, {"member": "Fe_La in hexagonal La₂O₃", "note": "Its own record has further notes.", "HSE06": 0.63, "DD-r²SCAN": 1.15, "r²SCAN": 0.05}, {"member": "Fe_Zr in monoclinic ZrO₂", "note": "Its own record has further notes. It's outside the gap in r²SCAN.", "HSE06": 0.41, "DD-r²SCAN": 0.81, "HISS": 0.88, "r²SCAN": -0.16}, {"member": "Fe_Al in rhombohedral LaAlO₃", "note": "Its own record has further notes.", "HSE06": 0.87, "DD-r²SCAN": 1.29, "HISS": 0.9, "r²SCAN": 0.71}, {"member": "Fe_Y in bixbyite Y₂O₃", "note": "It lies on site 1 of Y's 2 kinds (6 O at a mean 2.28 Å in the crystal). Its own record has further notes.", "HSE06": 0.59, "DD-r²SCAN": 0.97, "HISS": 0.76, "r²SCAN": 0.5}, {"member": "Fe_Hf in monoclinic HfO₂", "note": "Its own record has further notes. It's outside the gap in r²SCAN. The search for starts, in HSE06 or r²SCAN, met a state well under its own lowest Fe_Hf(+2), at this charge or another, in which the host had rearranged further or another defect had formed. That state wasn't taken as a start.", "HSE06": 0.3, "DD-r²SCAN": 0.76, "HISS": 0.76, "r²SCAN": -0.26}, {"member": "Fe_Mg in rock-salt MgO", "HSE06": 0.23, "DD-r²SCAN": 0.64, "HISS": 0.39, "r²SCAN": 0.07}, {"member": "Fe_Al in α-Al₂O₃", "HSE06": 0.57, "DD-r²SCAN": 1.31, "HISS": 0.62, "r²SCAN": 0.41}]}, {"quantity": "the mean of the two charges' relaxation energies, in eV", "methods_and_checks": ["DFT, in supercells of 120 to 224 sites, with the screened hybrid HSE06, r²SCAN with 1/ε∞ of exact exchange (DD-r²SCAN), the middle-range hybrid HISS and plain r²SCAN. Each has its own band edges and its own curves, along the line between the two charges' minima. A small v is a vacancy. These missed their lab check: 20 in HSE06, mostly in GaN, were too large by 0.17 eV on average (53% of their mean), as an offset and not a factor, though changes within a host were good to 28%."], "members": [{"member": "Fe_In in bixbyite In₂O₃", "note": "It lies on site 1 of In's 2 kinds (6 O at a mean 2.18 Å in the crystal). Its own record has further notes. r²SCAN's rests on an extended curve.", "HSE06": 0.94, "DD-r²SCAN": 0.91, "r²SCAN": 0.9}, {"member": "Fe_Ti in rutile TiO₂", "note": "+1 is never the stable charge. Its own record has further notes. HSE06's and DD-r²SCAN's rest on an extended curve.", "HSE06": 0.86, "DD-r²SCAN": 0.91, "HISS": 1.15}, {"member": "Fe_Ti in anatase TiO₂", "note": "Its own record has further notes. r²SCAN's rests on an extended curve.", "HSE06": 1.09, "DD-r²SCAN": 1.12, "HISS": 1.32, "r²SCAN": 0.77}, {"member": "Fe_La in hexagonal La₂O₃", "note": "Its own record has further notes. HSE06's and r²SCAN's rest on an extended curve.", "HSE06": 1.15, "DD-r²SCAN": 1.21, "HISS": 1.25}, {"member": "Fe_Zr in monoclinic ZrO₂", "note": "Its own record has further notes. HSE06's, DD-r²SCAN's and r²SCAN's rest on an extended curve.", "HSE06": 1.11, "DD-r²SCAN": 1.21}, {"member": "Fe_Al in rhombohedral LaAlO₃", "note": "Its own record has further notes.", "HSE06": 0.74, "DD-r²SCAN": 0.75, "HISS": 0.8}, {"member": "Fe_Y in bixbyite Y₂O₃", "note": "It lies on site 1 of Y's 2 kinds (6 O at a mean 2.28 Å in the crystal). Its own record has further notes. r²SCAN's rests on an extended curve.", "HSE06": 1.16, "DD-r²SCAN": 1.1, "HISS": 1.19, "r²SCAN": 1.15}, {"member": "Fe_Hf in monoclinic HfO₂", "note": "Its own record has further notes. HSE06's, DD-r²SCAN's and r²SCAN's rest on an extended curve.", "HSE06": 1.09, "DD-r²SCAN": 1.23, "HISS": 1.33, "r²SCAN": 0.61}, {"member": "Fe_Mg in rock-salt MgO", "note": "HSE06's, DD-r²SCAN's, HISS's and r²SCAN's rest on an extended curve.", "DD-r²SCAN": 1.35, "HISS": 1.47, "r²SCAN": 1.26}, {"member": "Fe_Al in α-Al₂O₃", "HSE06": 0.87, "DD-r²SCAN": 0.86, "HISS": 0.92, "r²SCAN": 0.81}]}, {"quantity": "the classical barrier to capturing an electron, in eV, where the level is in the gap and the curves give one under 2.5", "methods_and_checks": ["DFT, in supercells of 120 to 224 sites, with the screened hybrid HSE06, r²SCAN with 1/ε∞ of exact exchange (DD-r²SCAN), the middle-range hybrid HISS and plain r²SCAN. Each has its own band edges and its own curves, along the line between the two charges' minima. A small v is a vacancy. These missed their lab check: half of 16 in HSE06 were 0.12 to 2.3 eV where the measured activation energy is under 0.09, so a high one doesn't show that the real capture is slow."], "members": [{"member": "Fe_In in bixbyite In₂O₃", "note": "It lies on site 1 of In's 2 kinds (6 O at a mean 2.18 Å in the crystal). Its own record has further notes. HSE06's, DD-r²SCAN's, HISS's and r²SCAN's rest on an extended curve.", "r²SCAN": 0.03}, {"member": "Fe_Ti in rutile TiO₂", "note": "+1 is never the stable charge. Its own record has further notes. HISS's rests on an extended curve."}, {"member": "Fe_Ti in anatase TiO₂", "note": "Its own record has further notes. HSE06's, DD-r²SCAN's and HISS's rest on an extended curve."}, {"member": "Fe_La in hexagonal La₂O₃", "note": "Its own record has further notes. HSE06's is over 2.5."}, {"member": "Fe_Zr in monoclinic ZrO₂", "note": "Its own record has further notes. HSE06's is over 2.5."}, {"member": "Fe_Al in rhombohedral LaAlO₃", "note": "Its own record has further notes. HSE06's is over 2.5."}, {"member": "Fe_Y in bixbyite Y₂O₃", "note": "It lies on site 1 of Y's 2 kinds (6 O at a mean 2.28 Å in the crystal). Its own record has further notes. HSE06's is over 2.5."}, {"member": "Fe_Hf in monoclinic HfO₂", "note": "Its own record has further notes. HSE06's is over 2.5."}, {"member": "Fe_Mg in rock-salt MgO", "note": "HSE06's is over 2.5."}, {"member": "Fe_Al in α-Al₂O₃", "note": "HSE06's is over 2.5."}]}, {"quantity": "the classical barrier to capturing a hole, in eV, where the level is in the gap and the curves give one under 2.5", "methods_and_checks": ["DFT, in supercells of 120 to 224 sites, with the screened hybrid HSE06, r²SCAN with 1/ε∞ of exact exchange (DD-r²SCAN), the middle-range hybrid HISS and plain r²SCAN. Each has its own band edges and its own curves, along the line between the two charges' minima. A small v is a vacancy. These missed their lab check: half of 16 in HSE06 were 0.12 to 2.3 eV where the measured activation energy is under 0.09, so a high one doesn't show that the real capture is slow."], "members": [{"member": "Fe_In in bixbyite In₂O₃", "note": "It lies on site 1 of In's 2 kinds (6 O at a mean 2.18 Å in the crystal). Its own record has further notes.", "HSE06": 0.06, "DD-r²SCAN": 0.01, "HISS": 0.05, "r²SCAN": 0.06}, {"member": "Fe_Ti in rutile TiO₂", "note": "+1 is never the stable charge. Its own record has further notes. HSE06's, DD-r²SCAN's and HISS's rest on an extended curve.", "HSE06": 0.06, "DD-r²SCAN": 0.05, "HISS": 0.02}, {"member": "Fe_Ti in anatase TiO₂", "note": "Its own record has further notes. HSE06's, DD-r²SCAN's and r²SCAN's rest on an extended curve.", "HSE06": 0.02, "DD-r²SCAN": 0.0, "HISS": 0.0}, {"member": "Fe_La in hexagonal La₂O₃", "note": "Its own record has further notes. HSE06's, DD-r²SCAN's and r²SCAN's rest on an extended curve.", "HSE06": 0.06, "DD-r²SCAN": 0.0, "HISS": 0.0}, {"member": "Fe_Zr in monoclinic ZrO₂", "note": "Its own record has further notes. DD-r²SCAN's rests on an extended curve.", "DD-r²SCAN": 0.03, "HISS": 0.04}, {"member": "Fe_Al in rhombohedral LaAlO₃", "note": "Its own record has further notes.", "HSE06": 0.01, "HISS": 0.01, "r²SCAN": 0.0}, {"member": "Fe_Y in bixbyite Y₂O₃", "note": "It lies on site 1 of Y's 2 kinds (6 O at a mean 2.28 Å in the crystal). Its own record has further notes.", "HSE06": 0.06, "DD-r²SCAN": 0.0, "HISS": 0.02, "r²SCAN": 0.08}, {"member": "Fe_Hf in monoclinic HfO₂", "note": "Its own record has further notes. DD-r²SCAN's rests on an extended curve.", "DD-r²SCAN": 0.04, "HISS": 0.06}, {"member": "Fe_Mg in rock-salt MgO", "note": "DD-r²SCAN's and r²SCAN's rest on an extended curve.", "DD-r²SCAN": 0.08}, {"member": "Fe_Al in α-Al₂O₃", "HSE06": 0.02, "DD-r²SCAN": 0.08, "HISS": 0.02, "r²SCAN": 0.05}]}]}